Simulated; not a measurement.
{"material": "perovskite BaTiO₃ with 6 Sn for Ti in 8 formula units, with its cations in a quasi-random order, stress-free", "wanted": "its permittivity, soft modes and gap, as a capacitor's dielectric", "series": ["perovskite BaTiO₃ with 6 M for Ti in 8 formula units, with its cations in a quasi-random order, stress-free: M changes", "perovskite ATiO₃ with 6 Sn for Ti in 8 formula units, with its cations in a quasi-random order, stress-free: A changes", "perovskite BaTiO₃ with n times 1 Sn for Ti, with its cations in a quasi-random order, stress-free: the share changes", "perovskite BaMO₃ with 6 Sn for M in 8 formula units, with its cations in a quasi-random order, stress-free: M changes"], "method": "Plane-wave PAW DFT in VASP 6.6.1 (a patched build, r10), at 0 K and without spin, in a neutral periodic cell, Ba₈Ti₂Sn₆O₂₄. It has a cutoff of 600 eV, mostly the GW potentials, a correction for Pulay stress, and 8 k-points, moved a quarter of a step off Γ. Its cations' order is the one in that cell whose pair correlations are nearest to a random alloy's. The learned potential PET-MAD searched for distortions from 34 shaken starts, and PBEsol relaxed its lowest minimum. As the cell repeats, its remaining Ti atoms form endless rows of sites under 4 Å apart. Each functional relaxed the atoms and the lattice itself, and went on downhill wherever a vibration at Γ was unstable, alone or with a strain, whose stiffness was taken from the learned potential. So only distortions with this cell's period were tried. Force constants are by central differences: along all 117 directions in PBEsol, and along the soft and polar ones (20 in r²SCAN+rVV10 and 12 in the LDA) in the others, with PBEsol's between the rest. Optical permittivities and Born charges are by perturbation theory, which VASP doesn't have for meta-GGAs. So each permittivity that is labelled r²SCAN+rVV10 has that functional's structure and forces, but PBEsol's optical part and Born charges on that structure. For fields of 1 MV/cm, the atoms are relaxed at fixed strain under the field's forces on their zero-field Born charges, with the symmetry that the field leaves. Gaps are on a finer mesh through Γ. A hybrid's is for the r²SCAN+rVV10 structure, as PBEsol's gap there plus the hybrid's change from it on a coarse mesh. The dielectric-dependent hybrid is PBE0 with its share of exact exchange set to 1 over PBEsol's mean optical permittivity there.", "definitions": "Permittivities are relative and at fixed strain, for one domain with classical ions at 0 K, and have no part from moving walls, hopping defects or carriers. a, b and c are the conventional axes of the ideal perovskite structure, as this cell deforms them. Where it shears them, values along a, b and c are along the three perpendicular directions that lie nearest to them. A mean is a third of the trace. A numerical range is for every force constant being 0.1 eV/Å² stiffer or softer, and a permittivity is given as over a value where a direction that carries a dipole is too flat to resolve. The permittivity between two fields is the change in electric displacement over the change in field, each applied to the relaxed cell. An axis's soft mode is the lowest transverse vibration that gives at least a tenth of the ions' permittivity along it, or else the one that gives most. Where several give about a tenth, a slight change in the forces can change which that is. A negative frequency is an imaginary one. A polar distortion is one that allows a polarisation which the ions on their ideal sites wouldn't, and may be only a dopant's off-centring. Shifts are from the nearest ideal sites, less the anions' mean shift. Their polarisation has no part from the electrons, and includes that of the atoms that move around a dopant or vacancy, which isn't ferroelectricity. Space groups hold within 0.012 Å, and coordinations are Hoppe's effective ones. A cell's framework is the bonds of the cations on Ti's sites, up to 1.3 times each one's mean length. The cell counts as its phase while it keeps most of the ideal framework's bonds, gains few others, and keeps roughly its shape, so it may be tilted, distorted, or rebuilt around a dopant.", "known_errors": ["Against measurements, where the first method is judged by marks that were set beforehand. In these checks alone, a cell with any polar distortion counts as having a 1/ε of 0, since none of the measured crystals is ferroelectric.", "1/ε of zirconates, hafnates, scandates and like perovskites at room temperature, in r²SCAN+rVV10, PBEsol and the LDA: 22 values are off by a mean 10%, 13% and 11%, or with signs −2.5%, −8% and −2.3% (mark 20%). That passes.", "1/ε between undoped oxides or their axes, in r²SCAN+rVV10, PBEsol and the LDA: 20 changes are off by 23%, 24% and 26% of their mean size (mark 50%); the sign is right in 20, 20 and 20 of 20 (mark 80%). That passes. Scored again afterwards, with each polar cell's own permittivity: 20 changes are off by 24%, 26% and 26% of their mean size; the sign is right in 20, 19 and 20 of 20.", "1/ε with doping or alloying, in rutile, perovskites and MgO, where Al in rutile has only a sign, in r²SCAN+rVV10, PBEsol and the LDA: 7 changes are off by 132%, 122% and 136% of their mean size (mark 50%); the sign is right in 8, 5 and 7 of 10 (mark 80%). That misses. Scored again afterwards, with each polar cell's own permittivity: 7 changes are off by 62%, 72% and 63% of their mean size; the sign is right in 8, 6 and 7 of 10.", "The permittivity in a field has no check against measurements for such oxides.", "Undoped oxides' soft modes at room temperature, in r²SCAN+rVV10, PBEsol and the LDA: 11 values are off by a mean 17%, 27% and 15%, or with signs −14%, −27% and −9% (mark 15%). That misses.", "Undoped oxides' lattice constants at room temperature, in r²SCAN+rVV10, PBEsol and the LDA: 12 values are off by a mean 0.2%, 0.3% and 1.2%, or with signs −0.2%, −0.3% and −1.2% (mark 0.5%). That passes.", "Undoped oxides' optical permittivity, which for the first method is PBEsol's on its structure, in r²SCAN+rVV10, PBEsol and the LDA: 7 values are off by a mean 15%, 16% and 15%, or with signs 15%, 16% and 15% (mark 10%). That misses.", "Undoped oxides' gaps, mostly optical ones, in HSE06, the dielectric-dependent hybrid, r²SCAN+rVV10, PBEsol and the LDA: 18 values are off by a mean 8%, 6%, 29%, 42% and 40%, or with signs −2.6%, 3.0%, −29%, −42% and −40% (mark 10%); 11 changes are off by 38%, 20%, 38%, 48% and 43% of their mean size (mark 50%); the sign is right in 10, 11, 10, 9 and 10 of 11 (mark 80%). That passes.", "A ferroelectric cell's permittivity is that of one frozen domain. So a dopant or strain that makes it more polar can lower it here, and yet raise it at room temperature, by bringing the Curie point nearer. No such permittivity has a check against measurements.", "A finer k-mesh moved a soft mode's force constant by up to 0.1 eV/Å² in rutile, anatase and SrTiO₃, which is about 3% of a permittivity of 100, and 30% of one of 1,000. Equivalent axes can differ by as much. Four cases were repeated whole on finer meshes, which moved their gaps by under 1%.", "In the first 63 repeats in Quantum ESPRESSO, with other potentials, PBEsol's 1/ε differed by a median 3%. Soft crystals differed more: KTaO₃'s permittivity was about 330 here and 2,500 there, and BaO's 109 and 75.", "A doped cell is one arrangement, and not an average over them. So the arrangement, and the cell's shape, can decide the sign of a change, and of a trend with the share.", "The learned potential slightly favours polar forms. Of the first 135 cells that were searched again from another seed, two ended lower, by 1 and 4 meV per formula unit. "], "static_permittivity_along_a_b_c": {"r²SCAN+rVV10": [25.1, 25.1, 19.1], "PBEsol": [29.4, 29.4, 22.4], "LDA": [26.6, 26.6, 21.9]}, "mean_static_permittivity": {"r²SCAN+rVV10": 23.1, "PBEsol": 27.1, "LDA": 25.0}, "optical_permittivity_along_a_b_c": {"PBEsol on the r²SCAN+rVV10 structure": [5.04, 5.04, 4.89], "PBEsol": [5.04, 5.04, 4.89], "LDA": [4.95, 4.95, 4.84]}, "along b (the most polarisable axis in PBEsol)": {"static_permittivity's_numerical_range": {"r²SCAN+rVV10": [24.7, 25.6], "PBEsol": [28.8, 30.1], "LDA": [26.1, 27.1]}, "permittivity_between_fields_of_±1_MV_per_cm": {"r²SCAN+rVV10": 25.1, "PBEsol": 29.4, "LDA": 26.6}, "polarisation_gained_in_each_field_uC_per_cm2": {"r²SCAN+rVV10": [2.14, 2.14], "PBEsol": [2.51, 2.51], "LDA": [2.27, 2.27]}, "energy_stored_in_each_field_J_per_cm3": {"r²SCAN+rVV10": [1.07, 1.07], "PBEsol": [1.25, 1.25], "LDA": [1.13, 1.13]}}, "soft_mode_along_a_b_c_per_cm": {"r²SCAN+rVV10": [225, 225, 135], "PBEsol": [124, 124, 124], "LDA": [129, 129, 130]}, "its_share_of_the_ions'_permittivity": {"r²SCAN+rVV10": [0.42, 0.42, 0.13], "PBEsol": [0.18, 0.18, 0.26], "LDA": [0.11, 0.11, 0.16]}, "the_cell's_lowest_and_highest_optical_vibration_per_cm": {"PBEsol": [39, 757]}, "gap_eV": {"r²SCAN+rVV10": 2.58, "PBEsol": 1.89, "LDA": 2.17, "HSE06": 3.57, "dielectric-dependent hybrid": 3.84}, "dielectric-dependent_hybrid's_share_of_exact_exchange": 0.2, "space_group": {"r²SCAN+rVV10": "P4mm, with a polar distortion", "PBEsol": "P4mm, with a polar distortion", "LDA": "P4mm, with a polar distortion"}, "a_b_c_A": {"r²SCAN+rVV10": [4.081, 4.081, 4.119], "PBEsol": [4.078, 4.078, 4.118], "LDA": [4.043, 4.043, 4.076]}, "angles_deg": {"r²SCAN+rVV10": [90.0, 90.0, 90.0], "PBEsol": [90.0, 90.0, 90.0], "LDA": [90.0, 90.0, 90.0]}, "volume_per_formula_unit_A3": {"r²SCAN+rVV10": 68.59, "PBEsol": 68.47, "LDA": 66.61}, "mean_polar_shift_of_Ti_along_a_b_c_A": {"r²SCAN+rVV10": [0.0, 0.0, 0.15], "PBEsol": [0.0, 0.0, 0.153], "LDA": [0.0, 0.0, 0.137]}, "polarisation_of_the_ions'_shifts_by_formal_charges_uC_per_cm2": {"r²SCAN+rVV10": 6.2, "PBEsol": 6.5, "LDA": 5.9}, "mean_angle_at_the_anions_that_join_octahedra_deg": {"r²SCAN+rVV10": 178.3, "PBEsol": 178.2, "LDA": 178.3}, "what_explains_them_in_r²SCAN+rVV10": {"by_element": {"Ba": {"mean_bond_A": 2.894, "shortest_bond_A": 2.856, "coordination": 12.0, "largest_shift_A": 0.04, "mean_PBEsol_born_charge_along_a_b_c_e": [2.77, 2.77, 2.8]}, "Sn": {"mean_bond_A": 2.058, "shortest_bond_A": 2.034, "coordination": 6.0, "largest_shift_A": 0.02, "mean_PBEsol_born_charge_along_a_b_c_e": [4.64, 4.64, 4.48]}, "Ti": {"mean_bond_A": 1.954, "shortest_bond_A": 1.821, "coordination": 5.2, "largest_shift_A": 0.15, "mean_PBEsol_born_charge_along_a_b_c_e": [5.79, 5.79, 5.31]}, "O": {"largest_shift_A": 0.09, "mean_PBEsol_born_charge_along_a_b_c_e": [-2.57, -2.57, -2.49]}}, "framework's_bonds": {"ideal": 48, "lost": 0, "new": 0}, "valence_edge": {"over_the_mean_potential_at_the_oxygen_cores_eV": 121.99, "elements'_shares": {"O": 0.99}}, "conduction_edge": {"over_the_mean_potential_at_the_oxygen_cores_eV": 124.56, "elements'_shares": {"Sn": 0.52, "O": 0.37, "Ti": 0.11}}}, "changes": {"from": "perovskite BaTiO₃, stress-free", "1000 over the mean static permittivity": {"r²SCAN+rVV10": 22.7, "PBEsol": 19.0, "LDA": 28.7, "methods_agree_on_the_sign": "yes"}, "the permittivity between fields of ±1 MV/cm along the most polarisable axis": {"r²SCAN+rVV10": -28.3, "PBEsol": -37.0, "LDA": -232.4, "methods_agree_on_the_sign": "yes"}, "the gap, in eV": {"r²SCAN+rVV10": -0.17, "PBEsol": -0.43, "LDA": 0.04, "HSE06": -0.3, "dielectric-dependent hybrid": -0.04, "methods_agree_on_the_sign": "no"}}, "r²SCAN+rVV10_structure": {"cell_A": [[8.162, 0.0, 0.0], [0.0, 8.162, 0.0], [0.0, 0.0, 8.238]], "fractional_positions": {"Ba": "0.9972 0.9972 0.0018; 0.9972 0.9972 0.5018; 0.9972 0.5028 0.0018; 0.9972 0.5028 0.5018; 0.5028 0.9972 0.0018; 0.5028 0.9972 0.5018; 0.5028 0.5028 0.0018; 0.5028 0.5028 0.5018", "Sn": "0.2500 0.2500 0.2508; 0.2500 0.2500 0.7508; 0.2500 0.7500 0.2499; 0.2500 0.7500 0.7499; 0.7500 0.2500 0.2499; 0.7500 0.2500 0.7499", "Ti": "0.7500 0.7500 0.2662; 0.7500 0.7500 0.7662", "O": "0.2500 0.2500 0.0006; 0.9993 0.2500 0.2502; 0.2500 0.9993 0.2502; 0.2500 0.2500 0.5006; 0.9993 0.2500 0.7502; 0.2500 0.9993 0.7502; 0.2500 0.7500 0.9996; 0.9928 0.7500 0.2470; 0.2500 0.5007 0.2502; 0.2500 0.7500 0.4996; 0.9928 0.7500 0.7470; 0.2500 0.5007 0.7502; 0.7500 0.2500 0.9996; 0.5007 0.2500 0.2502; 0.7500 0.9928 0.2470; 0.7500 0.2500 0.4996; 0.5007 0.2500 0.7502; 0.7500 0.9928 0.7470; 0.7500 0.7500 0.9873; 0.5072 0.7500 0.2470; 0.7500 0.5072 0.2470; 0.7500 0.7500 0.4873; 0.5072 0.7500 0.7470; 0.7500 0.5072 0.7470"}}, "run_times": ["a search with the learned potential PET-MAD, 3 runs (20 to 40 atoms): 73 to 147 s each on 16 vCPUs (AMD EPYC).", "PBEsol relaxation in VASP, 2 runs (40 atoms): 468 to 482 s each on 32 vCPUs (AMD EPYC, Intel Xeon).", "PBEsol forces on displaced atoms in VASP, 2 runs (40 atoms): 1,786 to 2,281 s each on 32 vCPUs (AMD EPYC, Intel Xeon).", "r²SCAN+rVV10 relaxation in VASP (40 atoms): 2,010 s on 32 vCPUs (AMD EPYC).", "PBEsol permittivity and Born charges by perturbation theory in VASP, 2 runs (40 atoms): 3,024 to 3,651 s each on 32 vCPUs (AMD EPYC, Intel Xeon).", "r²SCAN+rVV10 forces on displaced atoms in VASP, 5 runs (40 atoms): 1,135 to 1,664 s each on 32 vCPUs (AMD EPYC, Intel Xeon).", "r²SCAN+rVV10 relaxation under constant forces in VASP (40 atoms): 1,278 s on 32 vCPUs (AMD EPYC).", "r²SCAN+rVV10 levels on a fine mesh in VASP (40 atoms): 826 s on 32 vCPUs (AMD EPYC).", "PBEsol relaxation under constant forces in VASP (40 atoms): 454 s on 32 vCPUs (AMD EPYC).", "PBEsol levels on a fine mesh in VASP, 2 runs (40 atoms): 449 to 603 s each on 32 vCPUs (AMD EPYC, Intel Xeon).", "LDA relaxation in VASP (40 atoms): 575 s on 32 vCPUs (AMD EPYC).", "LDA forces on displaced atoms in VASP (40 atoms): 890 s on 32 vCPUs (AMD EPYC).", "LDA permittivity and Born charges by perturbation theory in VASP (40 atoms): 2,213 s on 32 vCPUs (AMD EPYC).", "LDA relaxation under constant forces in VASP (40 atoms): 248 s on 32 vCPUs (AMD EPYC).", "LDA levels on a fine mesh in VASP (40 atoms): 766 s on 32 vCPUs (Intel Xeon).", "HSE06 single point in VASP, 3 runs (20 to 40 atoms): 410 to 1,262 s each on 32 vCPUs (AMD EPYC).", "dielectric-dependent hybrid single point in VASP (40 atoms): 793 s on 32 vCPUs (Intel Xeon).", "PBEsol relaxation in VASP, 7 runs (20 atoms): 140 to 409 s each on 16 vCPUs (AMD EPYC, Intel Xeon).", "PBEsol forces on displaced atoms in VASP, 4 runs (20 atoms): 578 to 845 s each on 16 vCPUs (AMD EPYC).", "r²SCAN+rVV10 relaxation in VASP, 2 runs (20 atoms): 628 to 1,662 s each on 16 vCPUs (AMD EPYC).", "PBEsol permittivity and Born charges by perturbation theory in VASP, 2 runs (20 atoms): 1,086 to 1,120 s each on 16 vCPUs (AMD EPYC, Intel Xeon).", "r²SCAN+rVV10 forces on displaced atoms in VASP, 4 runs (20 atoms): 716 to 1,218 s each on 16 vCPUs (AMD EPYC).", "LDA relaxation in VASP, 2 runs (20 atoms): 174 to 349 s each on 16 vCPUs (AMD EPYC, Intel Xeon).", "LDA forces on displaced atoms in VASP, 2 runs (20 atoms): 438 to 547 s each on 16 vCPUs (AMD EPYC).", "PBEsol levels on a fine mesh in VASP, 2 runs (20 atoms): 127 to 291 s each on 16 vCPUs (AMD EPYC, Intel Xeon)."]}